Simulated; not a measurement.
{"formula": "TaNi5Zn4", "space_group": "P4/mmm", "property": "relaxed structure and formation energy", "method": {"name": "r²SCAN", "program": "dft", "known_error": "On alloys and other crystals with few anions or none in our tests, it missed measured formation enthalpies by 0.05 eV per atom and volumes by 1.5% on average. Its competing phases and elements may have used any of our builds. Put on one zero, their energies agreed within 0.13 meV per atom in nine of ten, but about one magnetic run in fifty ended in another state."}, "notes": ["A learned potential took the relaxation's first steps, and DFT finished it. No distortion of lower symmetry was looked for, except any that an order of spins or orbitals brings, so the crystal may be unstable against one.", "The values with spin–orbit coupling rest on a further run, with no atom moved. All the others leave it out.", "The hull is built from a list of measured and predicted phases of these elements, in the same method. Most of those were relaxed by a learned potential and then loosely by DFT, which in a few left the potential's cell as it was.", "In our tests the cohesive energies of 22 transition metals missed by 0.4 eV per atom on average, and a compound carries its elements' errors in proportion.", "The states at the Fermi level are averaged over about 0.1 eV.", "A label such as Ni1 counts that element's sites, in the structure's order.", "The formation energy is relative to bcc Ta, ferromagnetic fcc Ni and hcp Zn.", "Our list of phases has no other structure of this formula, so none was compared."], "structure": {"cell": {"a": 2.734, "c": 16.147}, "sites": [["Ta", "1a", 0, 0, 0], ["Ni", "1d", 0.5, 0.5, 0.5], ["Ni", "2h", 0.5, 0.5, 0.114], ["Ni", "2h", 0.5, 0.5, 0.3072], ["Zn", "2g", 0, 0, 0.2113], ["Zn", "2g", 0, 0, 0.4039]], "relaxed_in": "r²SCAN", "before_relaxation": {"source": "a calculated one from the Alexandria database", "space_group": "P4/mmm", "cell": {"a": 2.777, "c": 16.287}, "sites": [["Ta", "1a", 0, 0, 0], ["Ni", "1d", 0.5, 0.5, 0.5], ["Ni", "2h", 0.5, 0.5, 0.1131], ["Ni", "2h", 0.5, 0.5, 0.307], ["Zn", "2g", 0, 0, 0.2104], ["Zn", "2g", 0, 0, 0.4038]]}}, "values": {"formation_energy_eV_per_atom": -0.239, "energy_above_hull_meV_per_atom": 34, "cohesive_energy_eV_per_atom": 3.95, "band_gap_eV": 0.0, "states_at_fermi_level_per_eV_per_atom": 0.42, "unenhanced_sommerfeld_coefficient_mJ_per_K2_per_mol_of_atoms": 1.0, "density_g_per_cm3": 10.13, "volume_Å3_per_atom": 12.07, "magnetic_order": "none", "formation_energy_with_spin_orbit_eV_per_atom": -0.239, "band_gap_with_spin_orbit_eV": 0.0, "states_at_fermi_level_with_spin_orbit_per_eV_per_atom": 0.43, "dimensions_of_bonding": 3, "is_polar": false, "nearest_neighbours_Å": {"Ni–Zn": 2.48, "Ta–Ni": 2.67}, "neighbours": {"Ta": "8 Ni at 2.67 Å and 4 Ta at 2.73 Å [cuboctahedron]", "Ni1": "8 Zn at 2.48 Å and 4 Ni at 2.73 Å", "Ni2": "4 Zn at 2.49 Å, 4 Ta at 2.67 Å and 4 Ni at 2.73 Å", "Ni3": "8 Zn at 2.48 Å and 4 Ni at 2.73 Å", "Zn1": "8 Ni (4 at 2.48 and 4 at 2.49 Å) and 4 Zn at 2.73 Å", "Zn2": "8 Ni at 2.48 Å and 4 Zn at 2.73 Å"}, "shortest_distances_of_other_pairs_Å": {"Ta–Zn": 3.41}, "lowest_mixture_of_other_formulas": [{"formula": "TaNi5Zn2", "space_group": "I4/mmm", "share_of_atoms": 0.454, "formation_energy_eV_per_atom": -0.304, "structure_is_from": "Alexandria"}, {"formula": "Ni16Zn53", "space_group": "Cmce", "share_of_atoms": 0.373, "formation_energy_eV_per_atom": -0.201, "structure_is_from": "the Materials Project"}, {"formula": "TaNi3", "space_group": "I4/mmm", "share_of_atoms": 0.173, "formation_energy_eV_per_atom": -0.341, "structure_is_from": "the Materials Project"}], "energy_above_that_mixture_meV_per_atom": 34}, "notes_on_the_results": {"notes": ["No lower state came from starting with parallel or opposed spins."]}, "run_times": {"relaxation_and_ground_state": ["The learned potential PET-OMat, first guess at the structure, which DFT may not use (10 atoms): 8 s on 4 vCPUs (AMD EPYC).", "r²SCAN single point, 9 runs (10 atoms): from 9 s (324 k-points, light settings) to 24 s (324 k-points, spin-polarised, light settings) on 4 vCPUs (AMD EPYC), summing to 2.5 min.", "r²SCAN single point, 4 runs (20 atoms, spin-polarised, light settings): from 12 s (162 k-points) to 19 s (200 k-points) on 16 vCPUs, summing to 64 s.", "r²SCAN relaxation (10 atoms, 392 k-points, 5 steps): 10 s on 16 vCPUs (AMD EPYC).", "r²SCAN single point with band energies (10 atoms, 392 k-points, bands at 198 k-points): 13 s on 16 vCPUs (AMD EPYC).", "r²SCAN single point with density of states (10 atoms, 162 k-points, 1,296-point k-mesh for the density of states): 20 s on 4 vCPUs (AMD EPYC).", "r²SCAN+SOC single point with density of states (10 atoms, 162 k-points, 1,296-point k-mesh for the density of states): 23 s on 16 vCPUs (AMD EPYC).", "Together these used 41 vCPU-minutes."]}}